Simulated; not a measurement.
{"formula": "U2SiO8·2H2O", "space_group": "Fddd", "property": "relaxed structure and formation energy", "method": {"name": "r²SCAN", "program": "dft", "known_error": "On compounds of Pa to Cm in our tests, with or without rVV10, it missed over 50 measured formation enthalpies by 0.07 to 0.08 eV per atom and 147 volumes by 2.2% on average."}, "notes": ["The values with spin–orbit coupling rest on a further run, with no atom moved. All the others leave it out. With Pa to Cm we haven't tested the coupling's effect on the formation energy against measurement, and it can differ much between functionals and between programs.", "The hull is built from a list of measured and predicted phases of these elements, in the same method. Most of those were relaxed by a learned potential and then loosely by DFT, which in a few left the potential's cell as it was.", "In our tests the cohesive energies of Th to Cm missed by up to 1 eV per atom.", "The formation energy leaves out zero-point energy, which matters with so much hydrogen.", "A label such as O1 counts that element's sites, in the structure's order.", "Our list of phases has no other structure of this formula, so none was compared.", "Uranium has no stable isotope, so this crystal is radioactive.", "Where empty 5f levels set the gap, that in r²SCAN can be far narrower than a hybrid functional's, and we haven't tested it against measurement.", "With spin–orbit coupling a gap in r²SCAN is usually too narrow, so it needn't be nearer the real one than the gap without."], "structure": {"origin_choice": 2, "cell": {"a": 8.092, "b": 11.398, "c": 18.774}, "sites": [["U", "16g", 0.125, 0.125, 0.2938], ["H", "32h", 0.0365, 0.0935, 0.4505], ["Si", "8a", 0.125, 0.125, 0.125], ["O", "16g", 0.125, 0.125, 0.4212], ["O", "32h", 0.023, 0.0443, 0.0682], ["O", "32h", 0.0629, 0.2915, 0.5447]], "relaxed_in": "r²SCAN", "before_relaxation": {"source": "a measured one from the Crystallography Open Database", "space_group": "Fddd", "origin_choice": 2, "cell": {"a": 8.334, "b": 11.212, "c": 18.668}, "sites": [["U", "16g", 0.125, 0.125, 0.2941], ["H", "32h", 0.05, 0.106, 0.443], ["Si", "8a", 0.125, 0.125, 0.125], ["O", "16g", 0.125, 0.125, 0.423], ["O", "32h", 0.0257, 0.0437, 0.0677], ["O", "32h", 0.0522, 0.2862, 0.5454]]}}, "values": {"formation_energy_eV_per_atom": -2.422, "energy_above_hull_meV_per_atom": 4, "cohesive_energy_eV_per_atom": 5.56, "band_gap_eV": 2.41, "gap_is_direct": true, "least_direct_gap_eV": 2.41, "density_g_per_cm3": 5.13, "volume_Å3_per_atom": 12.73, "magnetic_order": "none", "formation_energy_with_spin_orbit_eV_per_atom": -2.435, "band_gap_with_spin_orbit_eV": 2.03, "least_direct_gap_with_spin_orbit_eV": 2.03, "dimensions_of_bonding": 3, "is_polar": false, "nearest_neighbours_Å": {"H–O": 0.97, "Si–O": 1.63, "U–O": 1.79}, "neighbours": {"U": "7 O (2 at 1.79 and 5 at 2.32 to 2.44 Å, the nearest two 179° apart) [distorted UO₇ pentagonal bipyramid]", "H": "1 O at 0.97 Å, facing 1 O at 1.91 Å (O–H···O 147°)", "Si": "4 O at 1.63 Å [SiO₄ tetrahedron, angles 98 to 119°]", "O1": "2 H at 0.97 Å (111° apart) and 1 U at 2.39 Å", "O2": "1 Si at 1.63 Å and 2 U at 2.32 and 2.44 Å", "O3": "1 U at 1.79 Å"}, "shortest_distances_of_other_pairs_Å": {"U–Si": 3.17, "U–U": 3.86}, "lowest_mixture_of_other_formulas": [{"formula": "UO3", "space_group": "I4/mmm", "share_of_atoms": 0.471, "formation_energy_eV_per_atom": -3.24, "structure_is_from": "our own calculations"}, {"formula": "H2O", "space_group": "Cmc2_1", "share_of_atoms": 0.353, "formation_energy_eV_per_atom": -1.045, "structure_is_from": "the Materials Project"}, {"formula": "SiO2", "space_group": "P3_221", "share_of_atoms": 0.176, "formation_energy_eV_per_atom": -3.021, "structure_is_from": "the Materials Project"}], "energy_above_that_mixture_meV_per_atom": 4}, "measured": ["Measured at an unlisted temperature: a = 8.334 Å, b = 11.212 Å and c = 18.668 Å (Demartin et al., Acta Crystallographica C, 1992; COD 9007884). The relaxed volume is 0.7% smaller. In the measured cell, the relaxed fractional coordinates put every atom but H within 0.11 Å of its measured place, and every H within 0.23 Å. A measured place of H is often rough, above all where it was found with X-rays, which hardly see H and put it too near the atom that it is bonded to.", "The measured enthalpy of formation is −2.466 eV per atom, at 298 K, by oxide melt solution calorimetry, taken here to be of the form with space group Fddd (quoted by Shvareva et al., Industrial & Engineering Chemistry Research, 2012).", "A measured enthalpy of formation is usually for about 298 K, and from the elements in their standard states. It includes zero-point motion and the heat that the compound and its elements take up from 0 K, which a calculated formation energy leaves out.", "Measured: density 5.088 g/cm³ (soddyite, from X-ray cell).", "Measured: formation enthalpy -4045 kJ/mol for U2SiH4O10 (at 298 K, by oxide melt solution calorimetry).", "Measured: volume 12.83 Å³/atom (diffraction)."], "notes_on_the_results": {"notes": ["DFT reaches this structure both by itself and after a learned potential has taken the relaxation's first steps. No distortion of lower symmetry was looked for, except any that an order of spins or orbitals brings, so the crystal may be unstable against one.", "Through its 7 O, U shares edges with 2 U and 1 Si, and corners with 2 Si. Through its 4 O, Si shares edges with 2 U, and corners with 4 U.", "The formation energy is relative to α-U, H₂ molecules, diamond Si and O₂ molecules.", "The relaxed crystal is itself among the listed phases, one from the Materials Project, and the Materials Project or the COD lists a sample in its space group.", "No moments survive from a start with parallel spins.", "The band gap is direct, at Γ."]}, "run_times": {"relaxation_and_ground_state": ["The learned potential PET-OMat, first guess at the structure, which DFT may not use (34 atoms): 10 s on 4 vCPUs (AMD EPYC).", "r²SCAN single point, 3 runs (34 atoms): from 15 s (16 k-points) to 61 s (32 k-points, spin-polarised) on 4 vCPUs, summing to 2.2 min.", "r²SCAN single point (34 atoms, 96 k-points): 12 s on 16 vCPUs (AMD EPYC).", "r²SCAN relaxation, 2 runs (34 atoms): 39 s (16 k-points, 12 steps) and 67 s (32 k-points, 9 steps) on 16 vCPUs.", "r²SCAN single point with band energies, 2 runs (34 atoms, 32 k-points): 19 s (bands at 4 k-points) and 47 s (bands at 53 k-points) on 4 vCPUs.", "r²SCAN+SOC single point with band energies, 2 runs (34 atoms, 16 k-points): 5 s (bands at 7 k-points) and 19 s (with a search for the band edges over many further k-points) on one H100 GPU.", "Together these used 46 vCPU-minutes and 25 s of an H100."]}}